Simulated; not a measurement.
{"formula": "V2O3(SeO4)2", "space_group": "C2/c", "property": "point defect", "of": {"defect": "V vacancy"}, "method": {"name": "r²SCAN supercell at one k-point, searched from several starting structures in PBEsol, relaxed in VASP, given its energies by single points in our DFT code, corrected for its size, and set against HSE06's band edges", "program": "VASP 6.6.1 for the supercells' structures, with our DFT code for their energies, our DFT code for the band edges and the permittivity, our DFT code for the search for higher spins, and pydefect 0.10.1 for the correction", "known_error": "This sort of defect wasn't checked systematically, but donors' levels deeper than 0.1 eV were 0.4 eV from measured ones on average, and anion vacancies' 0.6 eV; formation energies were 0.5 eV off for Schottky and Frenkel pairs, nearly all in halides, and a like calculation of neutral oxygen vacancies was 0.8 eV off. All those tests but the oxygen vacancies' had VASP's energies for the supercells, and not our DFT code's. For those energies the cells weren't relaxed again in our DFT code, which would usually change the energies only slightly."}, "notes": ["Charges from +3 to −5 were calculated, in a supercell of 90 atoms whose images lie 9.8 Å apart. There, at one mean-value k-point, away from Γ, VASP relaxed 44 defect structures with PBEsol, and then, with r²SCAN, the best at each charge that the defect held. A relaxation stops, often at its first step in the second functional, once it is predicted to gain under 4 meV more in the first or 8 meV in the second, and that gain is counted. One that runs out of steps may have up to 50 meV left. The size correction (after Kumagai and Oba) uses a static permittivity of 7.6 to 17.9 by axis.", "The remaining notes are on the crystal's structure and ground state.", "In our tests on thirteen oxides of pentavalent V, the gap in r²SCAN was from 13% narrower than the measured one to 30% wider, and more often wider."], "caution": "Some of these results are doubtful; see the notes after them.", "structure": {"cell": {"a": 15.398, "b": 5.567, "c": 9.815, "beta": 111.54}, "sites": [["V", "8f", 0.1214, 0.0863, 0.2933], ["Se", "8f", 0.1467, 0.3647, 0.5995], ["O", "4e", 0, 0.1123, 0.25], ["O", "8f", 0.0909, 0.4059, 0.1254], ["O", "8f", 0.0956, 0.1095, 0.6181], ["O", "8f", 0.1474, 0.3634, 0.4306], ["O", "8f", 0.1514, 0.1157, 0.9113], ["O", "8f", 0.2445, 0.151, 0.2805]], "relaxed_in": "r²SCAN", "starting_structure": "a calculated one from the Materials Project"}, "values": {"host_band_gap_eV": 3.74, "stable_charges": null, "transition_levels": [{"charges": "+3/+2", "above_valence_band_eV": 1.16, "below_conduction_band_eV": 2.57}, {"charges": "+2/+1", "above_valence_band_eV": null, "below_conduction_band_eV": null}, {"charges": "+1/0", "above_valence_band_eV": null, "below_conduction_band_eV": null}, {"charges": "0/-1", "above_valence_band_eV": null, "below_conduction_band_eV": null}, {"charges": "-1/-2", "above_valence_band_eV": null, "below_conduction_band_eV": null}], "formation_energy_with_fermi_level_at_valence_band_top_eV": {"+3": -0.47, "+2": 0.69, "+1": null, "0": 3.04, "-1": null, "-2": 7.2}, "formation_energy_with_fermi_level_in_mid_gap_eV": null, "growth_for_these_energies": {"chemical_potentials_from_elements_at_0_K_eV": {"V": -8.77}, "in_equilibrium_with": ["the phases into which the crystal would decompose, in its place", "solid V₂O₃(SeO₃)₂ from the Materials Project", "solid (VO)₂(SeO₃)₃ from the Materials Project"]}, "opposite_growth": {"chemical_potentials_from_elements_at_0_K_eV": {"V": -8.63}, "in_equilibrium_with": ["the phases into which the crystal would decompose, in its place", "solid V₂O₅ from the Materials Project"], "adds_to_formation_energy_eV": 0.14}, "unpaired_electrons": {"+3": 2, "+2": 1, "+1": 0, "0": 1, "-1": 0, "-2": 1}}, "ground_state": {"method": "r²SCAN", "program": "our DFT code", "energy_above_hull_meV_per_atom": 28, "magnetic_order": "none"}, "notes_on_the_results": {"notes": ["Aligned by the mean electrostatic potential, HSE06's valence-band top lies 0.77 eV below r²SCAN's, and its conduction-band bottom 0.55 eV above r²SCAN's, whose gap is 2.41 eV with the supercell's settings. Unless it is said below, a deep level stays put while those edges move, so its depth changes by that edge's shift.", "The formation energies and levels are from single points in our DFT code with r²SCAN, at the same k-point, on the structures that VASP relaxed: the perfect cell's and the defect's at charges of +3, +2, +1, 0, −1, −2 and −3. The elements' energies are our DFT code's too, as the chemical potentials are. The structures, the spins, the orbitals that decide which states count and the relaxation that follows a capture are VASP's. So are r²SCAN's own gap and band edges above.", "At a charge of −2, with one unpaired electron and 81% of the atoms' spin on two O, one O atom nearby moves 2.1 Å, into the empty site, and then has 1 O at 1.27 Å. At a charge of 0, with one unpaired electron and 89% of the atoms' spin on two O, one O atom nearby moves 1.6 Å, and then has 1 O at 1.23 Å. At a charge of +2, with one unpaired electron and 84% of the atoms' spin on two O, one O atom nearby moves 2.0 Å, into the empty site, and then has 2 O at 1.28 to 1.45 Å, while one other O atom moves 1.2 Å, and 5 atoms have between them formed 3 O–O bonds of 1.28 to 1.45 Å. At a charge of +3, with two unpaired electrons and 89% of the atoms' spin on five O, one O atom nearby moves 1.5 Å, and then has 1 O at 1.19 Å, while one other O atom moves 1.4 Å, and 4 atoms have between them formed 2 O–O bonds of 1.19 to 1.27 Å.", "At a charge of +1 it or the atoms near it can rearrange, but the best such structure that was found seems to miss being stable by 0.14 eV (which isn't settled) where it comes nearest: one O atom nearby moves 1.1 Å, and then has 1 O at 1.23 Å, while one other O atom moves 1.0 Å, and 3 atoms have between them formed 2 O–O bonds of 1.23 to 1.56 Å.", "By these energies the crystal can't form from O₂ at 1000 K and 1 bar (−1.10 eV for O), so, of the growths that its competing phases allow, the one that needs the least of that gas is taken, whether or not it is the best. These energies put the crystal 24 meV per atom above its competing phases of other formulas, which is within the functional's error, so it is taken as level with them, which narrows the chemical potentials' range or fixes them.", "Where a closed shell's last filled and first empty orbitals lay close in energy and were at least partly localised, our DFT code relaxed it in r²SCAN both without spin and as a triplet. For the charge of +3, where they lay 0.39 eV apart, the triplet was then relaxed in VASP too, and there it lies 0.65 eV lower than the closed shell, and so takes its place. For the charge of −3, where they lay 0.05 eV apart, the triplet puts an electron into the conduction band, and so isn't counted as a state of the defect; its total energy is 0.63 eV lower than the closed shell's. With the true, wider gap the defect might hold such a triplet, so the spin at −3 is unsure in r²SCAN. No state with opposed spins and no net moment was sought.", "For the charge of −3 the higher spin is passed over only for how its spread carriers are counted. With the true, wider gap the defect might hold them otherwise than in r²SCAN, and that spin might then be the lower. So the energy at a charge of −3 turns on that, and isn't settled.", "The following capture's numbers are only for information, and aren't settled, since the energy of one of its two charges isn't. At a charge of −1 the defect can capture an electron from the conduction-band bottom, which frees 2.02 eV. The atoms then move, by 7.3 amu^½ Å in mass-weighted distance, and give 1.86 eV to phonons, so the emission peaks at 0.16 eV. Of that relaxation, 0.14 eV is the correction for the cell's size, mostly for the ions' polarisation beyond it. The motion and its forces are only those within the cell. By the forces that set off that motion, the phonons' mean energy is 16 meV, and so the Huang–Rhys factor is 113. That makes the band 0.41 eV wide at half its height in the cold, and 0.74 eV at 300 K. The two states' parabolas cross 0.00 eV up, which is the classical barrier to capture without light. Any error in HSE06's gap passes into these energies. This capture is at the level (−1/−2), 1.71 eV above the valence-band top and 2.02 eV below the conduction-band bottom. That isn't among the levels above, since the state at a charge of −1 seems to miss being stable by 0.36 eV (which isn't settled) where it comes nearest. In that state, one O atom nearby moves 1.6 Å, and then has 2 O at 1.34 to 1.60 Å.", "At a charge of −1 at least one starting structure didn't settle, or rearranged the whole cell, and is left out. At a charge of −3 or above, the vacancy's holes can bond the anions around it in many ways. So further starting structures brought those anions together, or moved one towards the empty site. The most promising new structures, if any, were also relaxed in r²SCAN, and count where it finds them clearly lower. A still lower one isn't ruled out. Not every starting structure settled in the search for a distortion that traps a hole at a charge of −1, so a lower state at a charge of 0 may have been missed.", "These further numbers aren't settled. At a charge of 0 the search for a trapped hole found one that is bound by 2.19 eV, but its level reached the gap's other edge, where this method can't follow it. The distortion that traps the hole costs 0.68 eV, so that its light would peak at 0.87 eV.", "The closed shell at a charge of +1 came out unstable beside a stable open one, from whose structure it wasn't started. So a lower form or spin of it may have been missed, and its energy and levels aren't settled. The closed shell at a charge of −1 came out unstable beside a stable open one, from whose structure it wasn't started. So a lower form or spin of it may have been missed, and its energy and levels aren't settled. That charge may be the lowest in mid-gap, so the energy there isn't settled.", "These numbers aren't settled, and are only for information. The charges that came out stable are +3, +2, 0 and −2. With the Fermi level at the valence-band top, the formation energy came out at 2.01 eV at a charge of +1, 5.48 eV at −1 and 11.92 eV at −3. Counted from the valence-band top, the runs put the level (+2/0) at 1.18 eV and the level (0/−2) at 2.08 eV. In mid-gap the formation energy came out at 3.04 eV.", "With the Fermi level less than 0.16 eV above the valence-band top, or less than 0.14 eV below the conduction-band bottom, its energy is below zero, so it would form until it had pushed the Fermi level back.", "Each charge's spin was chosen at a k-point that splits degenerate levels, and in PBEsol unless another came close there or a triplet was run as above, so a higher one may be the true one. Only the nearest neighbours are listed, so longer bonds may be left out. In such a compound of V, HSE06's gap may be too wide as well as too narrow, and the levels' depths err with it. The edges' error also passes into the formation energies of charged states, and of those with a shallow or localised carrier."]}, "run_times": {"this_property": ["Our DFT code, r²SCAN single point, 9 runs: from 16 s (30 atoms, 30 k-points) to 2.4 min (89 atoms, 1 k-point, spin-polarised, charged cell) on 4 vCPUs (Intel Xeon), summing to 14 min.", "Our DFT code, HSE06 single point with band energies (30 atoms, 30 k-points, bands at 2 k-points): 4.3 min on 16 vCPUs (AMD EPYC).", "Our DFT code, r²SCAN single point with band energies (30 atoms, 60 k-points, bands at 4 k-points): 10 s on 16 vCPUs (AMD EPYC).", "Our DFT code, r²SCAN DFPT Γ-point phonons, permittivity and Born charges with their ground state (30 atoms, 36 k-points, further k-points of its own for the field's response): 6 s on one H100 GPU.", "pydefect, finite-size charge corrections, 61 runs: 2 to 4 s each on 4 vCPUs, summing to 2.7 min.", "Our DFT code, r²SCAN relaxation of a supercell's atoms, to compare its spins, 4 runs (89 atoms, 1 k-point): from 1.9 min (3 steps) to 39 min (spin-polarised, 31 steps) on 4 vCPUs (Intel Xeon), summing to 56 min.", "Its runs, timed or not, include those on the perfect crystal, and any on an element, but not those behind its hull of competing phases."]}}